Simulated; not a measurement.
{"formula": "Ba2Pd4SnGe3", "space_group": "P-4m2", "property": "Mössbauer parameters", "of": {"nucleus": "119Sn"}, "method": {"name": "r²SCAN", "program": "dft", "known_error": "In our tests its isomer shifts missed 27 measured ones by 0.12 mm/s on average, and its splittings were typically a quarter off, and too large for tin(II)."}, "notes": ["The parameters are for atoms at rest. Velocities are for the γ ray of 23.87 keV. The splitting has the sign of eQVzz, for the excited level's tabulated quadrupole moment Q of −132 mb (Stone, IAEA, INDC(NDS)-0833, 2021).", "The isomer shift is against CaSnO₃ or SnO₂, from the density at the nucleus by a straight line that is fitted to the measured shifts of 27 sites. How well it ranks similar crystals hasn't been tested.", "Spin–orbit coupling is left out, which can move the gradients at and beside Sn. In our tests it moved some heavy elements' by next to nothing, and Bi's in Bi₂Se₃ by over half."], "structure": {"cell": {"a": 4.561, "c": 10.518}, "sites": [["Ba", "2g", 0, 0.5, 0.2455], ["Pd", "1a", 0, 0, 0], ["Pd", "1b", 0.5, 0.5, 0], ["Pd", "2g", 0, 0.5, 0.6373], ["Sn", "1c", 0.5, 0.5, 0.5], ["Ge", "1d", 0, 0, 0.5], ["Ge", "2g", 0, 0.5, 0.8884]], "relaxed_in": "r²SCAN", "starting_structure": "a calculated one from the Alexandria database"}, "values": {"sites": {"Sn": {"isomer_shift_mm_per_s": 2.04, "quadrupole_splitting_mm_per_s": 1.44, "Vzz_1e21_V_per_m2": -17.3, "asymmetry": 0, "Vzz_axis": "along c"}}}, "ground_state": {"method": "r²SCAN", "program": "dft", "energy_above_hull_meV_per_atom": 44, "magnetic_order": "none"}, "notes_on_the_results": {"notes": ["By Löwdin's projections, Sn's valence shell holds 1.39 s and 2.58 p electrons, of which the p orbital along the axis of Vzz holds 1.00 electrons, and the two across it 0.79 each on average. These counts move charge from anions to cations, so they compare only between sites with like neighbours, and to about 0.03 electron. In our tests such counts followed large changes of a gradient, but not always those of about 10%. In a few test crystals an s electron was worth about +3.6 mm/s of shift, and a p electron −0.4."]}, "run_times": {"this_property": ["r²SCAN single point with electric field gradients (10 atoms, 1,800 k-points): 32 s on 16 vCPUs (AMD EPYC).", "r²SCAN single point with electric field gradients (10 atoms, 800 k-points): 53 s on 4 vCPUs (AMD EPYC).", "r²SCAN single point (10 atoms, 384 k-points): 45 s on 4 vCPUs (AMD EPYC).", "Together these used 15 vCPU-minutes."]}}